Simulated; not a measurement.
{"material": "amorphous Sn₄₁Zn₃₄Ga₂₅ oxide", "nominal_atomic_percent": {"Ga": 9.86, "O": 60.55, "Sn": 16.17, "Zn": 13.41}, "how_its_cells_were_made": "The learned potential PET-MAD-S 1.6 cooled 6 melts of about 100 atoms (starting temperature 3300 to 3800 K) at 73 to 220 K/ps, with its pressure corrected to DFT's, to 45% of their starting temperature, and then to 300 K in a few ps. VASP, in r²SCAN+rVV10 without spin, then relaxed each glass's atoms and volume at 0 K. Springs kept the hot anions from pairing. So fast a quench leaves more disorder than a real glass has, and the composition may really crystallise or unmix.", "cell": "Number 4 of 6. One cell's values scatter about the glass's.", "atoms_in_the_cell": {"Ga": 10, "O": 63, "Sn": 17, "Zn": 14}, "structure": {"method": "A learned potential's quench, last relaxed in r²SCAN+rVV10 by our DFT code.", "cubic_cell_side_angstrom": 10.798, "positions_angstrom": {"Ga": [[1.57, 2.73, 0.37], [9.88, 1.34, 8.72], [1.68, 7.83, 1.43], [3.74, 0.41, 3.85], [6.04, 2.61, 8.44], [5.51, 8.68, 3.16], [0.66, 3.99, 8.55], [1.67, 8.77, 4.46], [4.7, 5.56, 7.78], [5.8, 5.78, 1.33]], "O": [[7.94, 10.21, 4.73], [6.24, 4.41, 2.8], [10.22, 2.81, 7.43], [0.15, 8.56, 8.08], [0.66, 0.43, 6.49], [1.9, 3.56, 7.06], [7.08, 4.87, 5.37], [7.95, 9.67, 10.27], [7.65, 6.03, 1.34], [3.74, 4.55, 4.24], [2.43, 8.99, 9.43], [6.13, 1.03, 7.46], [9.44, 10.71, 2.26], [7.22, 8.94, 2.24], [9.45, 4.22, 4.52], [0.09, 2.88, 10.04], [8.96, 6.81, 3.96], [0.65, 5.82, 8.27], [9.11, 4.87, 10.19], [8.63, 1.57, 10.12], [4.85, 4.69, 0.28], [6.5, 1.13, 1.29], [2.25, 4.25, 1.46], [1.11, 6.5, 0.18], [8.45, 3.01, 2.1], [5.99, 8.07, 4.99], [5.97, 7.28, 10.63], [1.22, 7.3, 3.15], [0.98, 2.15, 2.12], [1.21, 4.06, 4.36], [3.49, 8.16, 4.19], [9.08, 5.41, 7.17], [4.72, 3.73, 7.69], [4.87, 8.86, 7.93], [2.86, 1.96, 4.73], [8.21, 1.81, 5.71], [10.57, 1.53, 4.47], [3.92, 6.35, 6.29], [7.55, 3.6, 8.19], [2.67, 1.24, 0.11], [5.29, 6.93, 2.64], [4.88, 10.06, 10.35], [8.67, 7.34, 9.46], [0.46, 0.23, 9.23], [4.99, 1.92, 9.77], [3.39, 7.37, 0.77], [5.81, 2.08, 4.38], [4.03, 1.9, 2.42], [9.01, 0.04, 7.59], [4.75, 10.45, 5.31], [9.58, 7.94, 1.4], [0.82, 6.47, 5.59], [4.65, 10.2, 2.5], [1.17, 9.53, 1.38], [3.05, 0.72, 7.89], [6.37, 6.3, 7.81], [3.6, 6.41, 9.07], [10.14, 5.01, 2.21], [8.67, 8.02, 6.67], [10.48, 9.28, 4.56], [2.33, 3.87, 9.67], [2.29, 8.9, 6.32], [2.04, 10.45, 3.82]], "Sn": [[9.6, 0.12, 5.64], [1.17, 2.23, 5.76], [7.9, 5.58, 8.82], [1.62, 10.09, 7.82], [9.02, 8.8, 3.21], [7.77, 7.92, 0.44], [0.08, 5.76, 3.89], [10.32, 6.99, 7.0], [4.34, 8.21, 9.85], [6.51, 0.66, 5.55], [8.14, 5.01, 3.06], [4.3, 8.47, 6.05], [4.57, 0.82, 0.75], [8.19, 0.3, 0.78], [8.52, 3.67, 6.3], [3.05, 5.42, 0.01], [2.66, 3.21, 3.13]], "Zn": [[8.81, 9.1, 8.43], [3.31, 2.51, 8.58], [7.24, 6.89, 5.91], [5.51, 3.97, 4.76], [2.4, 5.13, 5.93], [1.61, 10.47, 10.65], [10.04, 6.1, 0.57], [1.31, 7.38, 9.24], [0.66, 0.22, 2.61], [4.0, 6.36, 3.9], [6.51, 2.48, 2.61], [10.12, 2.78, 3.06], [9.11, 3.22, 0.25], [4.8, 0.01, 8.46]]}}, "density": {"method": "The volume that VASP's r²SCAN+rVV10 gave after the learned potential's quench.", "known_error": "It was 4% from the measured density (root mean square) in 45 oxide glasses and dense films.", "g_per_cm3": 6.12}, "thermal_conductivity": {"method": "Calculated by the harmonic theory of Allen and Feldman, in r²SCAN+rVV10 without spin, by our plane-wave PAW DFT code. That relaxed the cell's atoms again at its volume, to 0.003 eV/Å, and found its force constants by perturbation theory, at 500 eV and Γ. They were interpolated to 4×4×4 wavevectors, with the long-ranged forces of the Born charges. A mode's diffusivity sums its couplings to the others by the heat flux, and we gave that sum's delta function a Gaussian's standard deviation of 0.99 meV, which is four spacings of the lower half of the modes. The modes have Bose–Einstein statistics, and the structure is frozen at every temperature. Anharmonicity, the long free paths of sound waves, any electrons' heat and a film's interfaces are left out.", "known_error": "It usually reads low, and it failed its check on films. For about 55 bulk oxide glasses at room temperature, it gave a median 0.8 of the measured value, and 0.65 to 1.1 for eight in ten. About a quarter of those were measured as diffusivities, which we multiplied by our own heat capacities. For 19 oxide and nitride films the median was 0.8 too, but that range was 0.5 to 1.6, and it predicted the changes between one laboratory's films no better than assuming none. In–Zn and In–Ga–Zn oxides read 0.45 to 0.75, and no oxide of Hf or Zr could be checked. Other temperatures are nearly unchecked, and the cold values can be much lower still, as Si₃N₄'s was at 100 K.", "at_300_k_w_per_m_k": 0.831, "along_x_y_and_z_at_300_k_w_per_m_k": [0.802, 0.873, 0.817], "by_temperature_w_per_m_k": {"100 K": 0.454, "150 K": 0.606, "200 K": 0.709, "250 K": 0.781, "300 K": 0.831, "400 K": 0.892, "500 K": 0.925, "600 K": 0.945}}, "dielectric_response": {"method": "Perturbation theory in r²SCAN+rVV10 by our DFT code, on a shifted 2×2×2 mesh, with the ions' part from the harmonic modes at Γ. One soft mode can dominate that part in a cell.", "known_error": "These weren't themselves checked against measurements. In 356 oxide cells both constants were a median 2% above those of a method in VASP, whose static constant erred by about 25% against measured oxides. That one was 1.6 to 1.8 times too high for five of nine films with much La or Zr, and only 0.4 to 0.6 of the four highest measured constants, those of Nb₂O₅, SrTa₂O₆, LaLuO₃ and a bismuth borate.", "electronic_dielectric_constant": 4.16, "static_dielectric_constant": 16.0, "mean_born_charges_e": {"Ga": 3.06, "O": -2.06, "Sn": 4.02, "Zn": 2.18}}, "notes_on_the_results": {"remarks": ["1 of the 6 melts showed Bragg peaks at first, and ended amorphous only when cooled again, faster."]}, "run_times": ["r²SCAN+rVV10 relaxation, perturbation theory with a field and Allen–Feldman sums in our DFT code (104 atoms): 693 s on 16 vCPUs (AMD EPYC)."]}